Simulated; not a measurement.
{"material": "amorphous La₂O₃", "defect": "H in place of O", "method": "These results are calculated by density functional theory, in the hybrid HSE06 unless a key names another functional. The film is modelled by 6 periodic cells, with no surface, which were chosen from 9 for a low energy and a wide gap. First the learned potential PET-MAD-S 1.6 quenched them from the melt at about 400 K/ps, with springs to keep hot anions from pairing. r²SCAN then aged each by keeping whichever of over 100 local disturbances lowered it, and r²SCAN+rVV10 relaxed it to zero stress. Plain r²SCAN then relaxed its atoms once more. Each site is a random O atom of a cell. The film only relaxes about the defect, and isn't melted or annealed with it, so an impurity that was there during growth may be bonded otherwise. Our plane-wave PAW DFT code relaxed each charge at fixed volume and spin, first in r²SCAN (500 eV) from distorted starts and from the neighbouring charges' structures, and then in HSE06 (450 eV) from the best of those, at Γ. Spin–orbit coupling and zero-point motion are left out. Charged cells have Kumagai and Oba's correction, and vertical levels that of Gake et al., both in our own code, with the film's dielectric constants from perturbation theory in r²SCAN, at Γ in one to three of its cells.", "known_error": "In our tests, mostly on vacancies, H and main-group guests in oxides and nitrides, a site's thermodynamic level in HSE06 moved by 0.05 eV in VASP at the same structures (root mean square), by 0.2 in a cell four times as large, and by 0.2 with 60% more starts, which moved a mean of six sites by 0.1. Most hardly moved, and a few by 1 eV or more. Those starts moved HSE06's vertical levels by 0.4 eV, and formation energies in both HSE06 and r²SCAN by 0.2, apart from two sites in Si₃N₄. Where we compared them, HSE06's gaps of such cells lay from about 1.5 eV under measured ones (SiO₂ and AlN) to about 1 over (Nb₂O₅), so whether a level near an edge is in a real film's gap isn't settled.", "check_against_measurements": "In HSE06, eleven vertical levels in amorphous oxides were 0.9 eV from measured absorption, photoemission and detrapping energies (root mean square), which misses our bar of 0.6, though an absorption also has the attraction that these leave out. The error in a change was 1.2 eV, against 2.1 for predicting none. HSE06's thermodynamic levels in two silicate glasses failed against redox potentials in melts: under 80% of pairs were in order, and changes were worse than predicting none. A melt compensates each charge and these cells don't, and the errors follow the defect's charge, by about 1 eV for each unit.", "definitions": "A level is the Fermi level at which two relaxed charges are equal in energy, whatever barrier lies between them. A vertical level keeps the atoms of its first charge, and has no attraction between electron and hole. Each method's edges are its own highest filled and lowest empty levels of the same cell with nothing added. They can be tail states, and they and the film's own traps can lie on the miscoordinated atoms that a fast quench leaves. U is the level at which a charge gains an electron less that at which it loses one. It is given only at sites where every carrier is on or beside the defect, so its mean needn't be the difference of the mean levels. A carrier counts as spread if under about half of it lies in a sphere of 15 atoms' volume. So small a cell can't hold a shallow, hydrogen-like state. A state with no unpaired electron is spin-restricted. Each method has its own state of each charge, which is the lowest that it found, except that one with a spread carrier has to be 0.7 eV lower to count, and one with a carrier trapped elsewhere 0.5 eV. Charges that weren't tried can be lower, as the film itself can trap further carriers. A bond is any contact within 0.45 Å of the covalent radii's sum that no third atom bridges at over 80°. Formation energies have the Fermi level at the method's own valence edge, and exchange atoms with H₂ molecules and O₂ molecules. They leave out what the glass itself gained, where undoing the defect shows a gain. An atom's spin or share is that in its Voronoi cell.", "charges_tried": ["+1", "0", "−1"], "site": "3 of 6", "place_angstrom": [2.57, 0.61, 6.73], "bonds_of_the_O_that_was_there_in_r2scan": "La at 2.34, La at 2.38, La at 2.43, La at 2.46 Å", "the_host_cells_atoms_by_number_of_bonds_in_r2scan": {"La": {"5": 4, "6": 26, "7": 11, "8": 1}, "O": {"3": 3, "4": 49, "5": 10, "6": 1}}, "structure_before_relaxing_made_from_the_r2scan_host": {"lattice_angstrom": [[12.016, 0.162, -0.108], [0.164, 12.496, -0.089], [-0.107, -0.09, 12.37]], "positions_angstrom": {"La1": [8.09, 1.04, 2.44], "La2": [10.42, 8.41, 5.29], "La3": [-0.1, 2.39, 2.33], "La4": [3.98, 11.62, 10.92], "La5": [6.99, 3.82, 8.95], "La6": [6.84, 1.63, 11.67], "La7": [10.46, 0.33, 5.22], "La8": [6.87, 6.96, 11.58], "La9": [8.24, 8.17, 2.29], "La10": [6.95, 2.65, 5.37], "La11": [9.88, 7.03, 9.17], "La12": [1.73, 8.96, 7.64], "La13": [0.61, 5.46, 6.5], "La14": [4.09, 5.59, 7.23], "La15": [5.44, 10.59, 2.0], "La16": [4.31, 4.54, 11.42], "La17": [10.5, 10.83, 1.85], "La18": [5.06, 8.24, 4.88], "La19": [2.74, 5.06, 3.24], "La20": [1.53, 2.1, 5.25], "La21": [10.28, 0.56, 11.14], "La22": [1.36, 2.12, 11.33], "La23": [0.82, 9.83, 11.17], "La24": [10.09, 4.97, 3.71], "La25": [1.81, 8.53, 3.94], "La26": [10.39, 3.1, 8.25], "La27": [7.29, 0.26, 8.06], "La28": [10.23, 10.38, 8.37], "La29": [7.69, 10.49, 11.68], "La30": [0.91, -0.04, 8.38], "La31": [6.61, 9.13, 8.41], "La32": [4.17, 1.62, 1.96], "La33": [3.94, 2.12, 8.11], "La34": [3.46, 7.8, 0.71], "La35": [1.84, 11.6, 1.88], "La36": [6.62, 4.45, 1.97], "La37": [7.77, 6.21, 6.21], "La38": [7.89, 10.69, 4.97], "La39": [4.38, 11.75, 5.57], "La40": [9.56, 4.2, 12.11], "La41": [11.58, 7.22, 1.03], "La42": [1.01, 6.06, 10.17], "O43": [9.82, 9.05, 0.65], "O44": [1.26, 7.61, 11.94], "O45": [11.86, 8.51, 9.18], "O46": [8.92, 2.59, 10.29], "O47": [5.72, 7.41, 7.06], "O48": [6.34, 10.86, 6.94], "O49": [0.58, 9.56, 2.28], "O50": [10.22, 6.06, 5.81], "O51": [6.15, 2.35, 3.12], "O52": [3.91, 8.79, 2.81], "O53": [0.32, 0.38, 3.64], "O54": [2.62, 3.73, 6.58], "O55": [11.26, 2.4, 12.38], "O56": [11.62, 11.53, 9.78], "O57": [3.37, 6.47, 4.98], "O58": [8.02, 0.51, 4.67], "O59": [4.53, 4.22, 9.1], "O60": [2.13, 6.62, 8.14], "O61": [2.72, 0.95, 9.76], "O62": [5.93, 1.59, 9.54], "O63": [8.09, 8.43, 10.17], "O64": [5.25, 2.86, 0.33], "O65": [6.81, 4.64, 11.18], "O66": [5.87, 10.48, 10.16], "O67": [5.72, 10.38, 4.26], "O68": [11.59, 5.16, 8.44], "O69": [8.32, 2.35, 7.31], "O70": [7.88, 10.73, 2.4], "O71": [11.08, 4.86, 1.6], "O72": [0.34, 4.13, 4.52], "O73": [11.8, 1.82, 9.55], "O74": [8.12, 6.11, 1.14], "O75": [1.67, 6.81, 2.33], "O76": [3.26, 9.58, 5.79], "O77": [7.74, 4.77, 4.2], "O78": [6.17, 4.46, 6.73], "O79": [0.59, 7.74, 5.82], "O80": [8.89, 12.37, 12.69], "O81": [10.71, 6.13, 11.22], "O82": [5.46, 1.21, 6.56], "O83": [3.86, 12.18, 3.16], "O84": [8.54, 5.4, 8.36], "O85": [1.99, 4.29, 11.29], "O86": [9.27, 11.73, 6.82], "O87": [14.35, 10.63, 9.37], "O88": [2.57, 0.74, 0.43], "O89": [5.75, -0.14, 0.42], "O90": [3.02, 10.16, 12.54], "O91": [4.43, 5.47, 1.65], "O92": [7.6, 8.12, 4.58], "O93": [12.02, 11.83, 0.25], "O94": [8.65, 11.66, 9.81], "O95": [4.6, 6.82, 11.29], "O96": [10.21, 10.54, 4.2], "O97": [9.96, 2.22, 3.42], "O98": [6.44, 8.77, 0.72], "O99": [10.35, 7.37, 3.17], "O100": [0.09, 10.6, 7.09], "O101": [2.34, 2.74, 2.95], "O102": [8.15, 2.97, 0.99], "O103": [11.69, 1.76, 6.62], "O104": [8.92, 8.48, 7.31], "H105": [2.57, 0.61, 6.73]}}, "gap_in_hse06_ev": 4.67, "gap_in_r2scan_ev": 3.67, "levels": [{"charges": "+1/0", "above_valence_edge_in_hse06_ev": 4.22, "below_conduction_edge_in_hse06_ev": 0.44, "above_valence_edge_in_r2scan_ev": 3.56, "notes_on_hse06": ["Here the spin changes on the atoms beside the H, and hardly on the H itself."]}, {"charges": "0/−1", "above_valence_edge_in_hse06_ev": 3.95, "below_conduction_edge_in_hse06_ev": 0.72, "above_valence_edge_in_r2scan_ev": 3.13, "notes_on_hse06": ["Here a carrier lies mainly on the film's atoms beyond the defect's first neighbours at charge −1, in a trap that the film has anyway or that the defect made."]}, {"charges": "+1/−1", "above_valence_edge_in_hse06_ev": 4.09, "below_conduction_edge_in_hse06_ev": 0.58, "above_valence_edge_in_r2scan_ev": 3.35, "notes_on_hse06": ["Here a carrier lies mainly on the film's atoms beyond the defect's first neighbours at charge −1, in a trap that the film has anyway or that the defect made."]}], "vertical_levels": [{"from_charge": "0", "to_charge": "+1", "above_valence_edge_in_hse06_ev": 3.09, "below_conduction_edge_in_hse06_ev": 1.58}], "states_in_hse06": [{"charge": "+1", "unpaired_electrons": 0, "lowest_of_the_charges_tried_at_fermi_levels": "below 4.09 eV", "formation_energy_in_hse06_ev": 1.29, "formation_energy_in_r2scan_ev": 2.21, "correction_included_in_hse06_ev": 0.02, "bonds_of_the_added_H": "La at 2.46, La at 2.47, La at 2.49, La at 2.53 Å", "unpaired_electrons_tried_in_either_method": [0], "starts": {"HSE06": 2, "r²SCAN": 11}, "largest_force_ev_per_angstrom": 0.009, "relaxed_positions_of_atoms_that_moved_over_0.15_angstrom": {"La3": [0.08, 2.37, 2.26], "La4": [4.05, 11.44, 10.76], "La31": [6.72, 9.1, 8.29], "La32": [4.1, 1.71, 2.07], "O49": [0.58, 9.66, 2.43], "O53": [0.52, 0.47, 3.76], "O54": [2.62, 3.71, 6.75], "O66": [5.86, 10.34, 10.03], "O82": [5.29, 1.2, 6.54], "O88": [2.03, 1.24, 0.94], "O89": [5.71, -0.3, 0.19], "O97": [10.1, 2.08, 3.29], "O101": [2.53, 2.89, 3.27]}}, {"charge": "0", "unpaired_electrons": 1, "carriers": "on or beside the defect", "formation_energy_in_hse06_ev": 5.51, "formation_energy_in_r2scan_ev": 5.77, "bonds_of_the_added_H": "La at 2.43, La at 2.43, La at 2.45, La at 2.51 Å", "atoms_with_most_spin": [{"atom": "H105", "spin": 0.14}, {"atom": "La20", "spin": 0.12, "from_the_added_atom_angstrom": 2.4, "bonds": "O at 2.25, O at 2.31, O at 2.35, O at 2.38, H at 2.43 Å"}, {"atom": "La39", "spin": 0.12, "from_the_added_atom_angstrom": 2.5, "bonds": "O at 2.24, O at 2.44, O at 2.46, O at 2.49, H at 2.51, O at 2.68 Å"}], "other_minima": [{"uncorrected_energy_over_this_in_hse06_ev": -0.34, "unpaired_electrons": 1, "carriers": "some trapped elsewhere in the film"}, {"uncorrected_energy_over_this_in_hse06_ev": -0.23, "unpaired_electrons": 1, "carriers": "some trapped elsewhere in the film"}], "unpaired_electrons_tried_in_either_method": [1], "starts": {"HSE06": 4, "r²SCAN": 13}, "largest_force_ev_per_angstrom": 0.014, "relaxed_positions_of_atoms_that_moved_over_0.15_angstrom": {"La1": [8.45, 1.21, 2.48], "La3": [0.04, 2.4, 2.26], "La4": [4.12, 11.47, 10.71], "La7": [10.73, -0.07, 5.33], "La13": [0.56, 5.6, 6.6], "La16": [4.31, 4.42, 11.55], "La19": [2.65, 5.1, 3.37], "La20": [1.45, 2.32, 5.48], "La31": [6.72, 9.07, 8.28], "La32": [4.09, 1.92, 2.11], "La33": [4.04, 2.14, 8.23], "La34": [3.31, 8.02, 0.71], "La36": [6.73, 4.43, 2.15], "La38": [7.87, 10.81, 4.86], "La39": [4.3, 11.78, 5.39], "O51": [6.32, 2.25, 3.1], "O53": [-0.37, 0.14, 3.11], "O54": [2.61, 3.72, 6.8], "O58": [8.28, 0.59, 4.69], "O64": [4.89, 2.39, -0.02], "O66": [5.84, 10.26, 10.0], "O72": [0.43, 4.3, 4.66], "O82": [5.33, 1.18, 6.49], "O83": [3.95, 12.26, 2.97], "O86": [9.26, 11.58, 6.76], "O88": [2.01, 1.29, 0.98], "O89": [5.85, -0.47, 0.06], "O90": [2.97, 10.3, 12.45], "O91": [4.39, 4.56, 1.95], "O93": [12.04, 11.73, 0.08], "O95": [4.55, 6.7, 11.73], "O97": [10.03, 2.68, 3.25], "O101": [2.33, 2.74, 3.38], "H105": [2.62, 0.71, 6.88]}}, {"charge": "−1", "unpaired_electrons": 0, "carriers": "some trapped elsewhere in the film", "lowest_of_the_charges_tried_at_fermi_levels": "above 4.09 eV", "formation_energy_in_hse06_ev": 9.46, "formation_energy_in_r2scan_ev": 8.9, "correction_included_in_hse06_ev": 0.14, "bonds_of_the_added_H": "La at 2.45, La at 2.47, La at 2.49, La at 2.52 Å", "trapped_pairs": [{"what": "a pair of electrons", "mainly_on": [{"atom": "La18", "share": 0.17, "from_the_added_atom_angstrom": 5.7, "bonds": "O at 2.31, O at 2.40, O at 2.51, O at 2.54, O at 2.54, O at 2.78 Å"}, {"atom": "La36", "share": 0.14, "from_the_added_atom_angstrom": 7.3, "bonds": "O at 2.36, O at 2.40, O at 2.41, O at 2.42, O at 2.44 Å"}, {"atom": "La19", "share": 0.12, "from_the_added_atom_angstrom": 5.8, "bonds": "O at 2.28, O at 2.29, O at 2.33, O at 2.33 Å"}]}], "other_minima": [{"uncorrected_energy_over_this_in_hse06_ev": 0.18, "unpaired_electrons": 2, "carriers": "some away from the defect"}, {"uncorrected_energy_over_this_in_hse06_ev": 0.38, "unpaired_electrons": 2}, {"uncorrected_energy_over_this_in_hse06_ev": 0.51, "unpaired_electrons": 0}, {"uncorrected_energy_over_this_in_hse06_ev": 0.54, "unpaired_electrons": 2}], "unpaired_electrons_tried_in_either_method": [0, 2], "starts": {"HSE06": 7, "r²SCAN": 29}, "largest_force_ev_per_angstrom": 0.008, "relaxed_positions_of_atoms_that_moved_over_0.15_angstrom": {"La3": [0.04, 2.26, 2.26], "La4": [4.11, 11.55, 10.72], "La7": [10.63, 0.15, 5.18], "La8": [6.79, 6.89, 11.7], "La16": [4.27, 4.41, 11.51], "La19": [3.01, 5.19, 3.27], "La20": [1.52, 2.22, 5.35], "La24": [10.22, 5.1, 3.75], "La31": [6.7, 9.07, 8.26], "La32": [4.05, 1.95, 2.01], "La34": [3.32, 8.04, 0.73], "La35": [1.91, 11.62, 2.02], "La36": [6.75, 4.49, 2.22], "O52": [3.73, 9.04, 2.79], "O53": [0.76, 0.39, 3.95], "O54": [2.64, 3.73, 6.77], "O57": [3.13, 6.62, 5.1], "O63": [7.95, 8.25, 10.18], "O64": [4.63, 2.22, -0.27], "O65": [6.68, 4.52, 11.29], "O66": [5.84, 10.38, 9.95], "O72": [0.1, 3.99, 4.82], "O77": [8.0, 4.49, 4.3], "O79": [0.5, 7.83, 5.91], "O80": [8.85, 12.29, 12.55], "O82": [5.26, 1.17, 6.53], "O83": [4.02, 12.29, 3.03], "O88": [1.91, 1.27, 1.07], "O89": [5.87, -0.42, 0.12], "O90": [3.02, 10.35, 12.47], "O91": [4.46, 4.38, 1.64], "O92": [7.82, 8.22, 4.65], "O94": [8.64, 11.61, 9.67], "O95": [4.52, 6.73, 11.66], "O97": [10.26, 1.13, 2.91], "O98": [6.54, 8.89, 0.66], "O101": [2.39, 2.98, 3.32]}}]}